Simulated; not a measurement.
{"material": "amorphous SiO₂/largely crystalline HfO₂ with an oxide layer of 75% Mo and 25% Ta", "family": "dipole layers between amorphous silica and largely crystalline hafnia", "design": {"dopant": "Ta", "codopant": "Mo", "share": 75}, "added_cations_1e14_per_cm2": {"Mo": 5.44, "Ta": 1.81}, "method": "Learned potentials made this structure. NEP89 quenched the two films, and PET-MAD relaxed them, and then, with every mass set to 25 u, melted the middle of the stack at 5000 K, held it at 3200 K for 4.5 ps, cooled it to 1400 K in 9 ps and then to 100 K, and relaxed it. r²SCAN at 500 eV (PAW, Γ point, dipole correction) then relaxed it for up to 12 steps, towards 0.12 eV/Å. Atoms tagged 0 stayed where the potentials put them, and those tagged 2 moved as one body. The undoped stacks' and crystalline oxides' values were calculated beforehand in the DFT code, with the same PAW files. A threshold shift is the vacuum step of a blank, which is the same stack with a layer of HfO₂, less this stack's.", "check_against_measurements": "This method missed its check: for six elements, differences between mean shifts were 0.32 V off, where 0.25 was allowed and predicting no change gives 0.44. That supports a large change's direction, and not its size. The other quantities are unchecked. No measured shift was compared for Mo.", "limits": "There is no silicon channel, gate metal or fixed charge, and the layer was put at the interface by hand. The potentials have no explicit long-range electrostatics. PET-MAD's energies favour large dipoles more than r²SCAN's do, so it probably exaggerates differences between layers. The slab's free faces can set its gap. The melt's height is fixed by an assumed volume for each oxide, which the added thickness mostly repeats.", "note": "This is one small glass. Its step scatters from glass to glass by 0.6 to 1.2 V, depending on the layer, so only the mean of many is a prediction. A state's shares are as the DFT code divides it among the atoms, and another division would give other shares.", "zero_of_the_shifts": "The blank only adds HfO₂ to HfO₂, which should shift nothing, yet its vacuum step lies 0.26 ± 0.05 V from that of the stack with no layer, for an unknown cause. So the zero of these shifts is unsure by about that much, and those from the blank were mostly more negative than the measured ones.", "threshold_shift_of_all_cells_V": {"mean": -0.42, "standard_error": 0.08, "cells": 127, "mean_from_the_stack_with_no_layer": -0.156}, "r2SCAN": {"vacuum_step_hafnia_less_silica_eV": -1.565, "slab_gap_eV": 1.68, "highest_filled_state_shares": {"Si": 0.0, "O": 0.92, "Hf": 0.06, "Mo": 0.01, "Ta": 0.0}, "lowest_empty_state_shares": {"Si": 0.01, "O": 0.36, "Hf": 0.01, "Mo": 0.62, "Ta": 0.0}, "threshold_shift_V": -0.129, "largest_force_left_eV_per_angstrom": 0.111, "dopants": {"Mo": {"effective_coordination_number": 4.16, "oxygen_bond_angstrom": 1.811, "share_of_its_oxygens_on_Si": 0.16, "share_of_its_oxygens_on_Hf": 0.44}, "Ta": {"effective_coordination_number": 5.25, "oxygen_bond_angstrom": 1.945, "share_of_its_oxygens_on_Si": 0.27, "share_of_its_oxygens_on_Hf": 0.55}}, "Si_O_Si_bridges": 44, "oxygens_on_one_Si": 8, "O_O_bonds": 0}, "structure_from_the_learned_potentials": {"cell_angstrom": [10.5, 10.5, 31.0], "elements": "Si O O O O O Si O O O O O Si Si O Si O O O Si O O O Si O Si Si Si O O Si Si O Si Si Si O O O Si Si O Si O O Si O O O O O Si O Si O O O O Si O Si O Si O O O O O O O O O O O O O O O Hf Hf O O O O O Hf Hf Hf Hf O O O O O O O Hf O Hf Hf O Hf O Hf Hf O O O O O Hf O O O O O O Hf O O O Hf O O Hf Hf O Hf O O Hf O Hf Hf O Hf O O O O O O Hf Hf O O O Mo O Ta Mo O Mo Ta Mo O O O O O O O O O O O O O O Mo O Mo O O O", "tags": "1101111100111111100001001000011101100010000010000010101010100010111001111112221212212121112122112122222122211121121221121211111222122122111222111111111111111111111111111111111", "positions_angstrom": [[9.39, 2.073, 11.84], [9.784, 5.598, 17.351], [5.498, 1.942, 8.017], [5.06, 7.947, 12.309], [7.83, 2.384, 11.51], [3.576, 7.927, 10.134], [2.552, 6.772, 9.669], [0.802, 7.795, 19.398], [8.62, 5.064, 6.917], [3.021, 6.167, 8.223], [2.969, 1.262, 12.612], [6.567, 4.215, 12.913], [4.866, 8.595, 10.833], [6.66, 2.66, 12.589], [3.594, 6.073, 13.326], [7.276, 5.636, 13.181], [8.364, 5.991, 9.339], [2.45, 4.68, 6.014], [6.457, 4.384, 8.246], [3.416, 8.642, 6.478], [3.221, 0.674, 7.657], [9.874, 5.51, 11.35], [1.993, 8.897, 7.274], [6.089, 3.212, 7.194], [8.825, 5.442, 13.717], [8.752, 9.887, 7.539], [2.376, 6.126, 6.708], [6.188, 8.374, 8.029], [5.011, 3.895, 6.191], [3.597, 1.718, 10.09], [2.229, 6.052, 12.454], [4.14, 1.14, 11.474], [9.232, 0.253, 6.24], [8.714, 6.512, 10.8], [10.075, 4.852, 12.82], [0.744, 7.982, 7.8], [3.233, 3.182, 8.009], [9.786, 8.64, 7.712], [1.108, 7.5, 9.338], [7.53, 5.58, 8.033], [8.826, 3.444, 6.818], [0.48, 1.343, 7.857], [0.002, 1.269, 6.297], [3.533, 9.895, 5.448], [2.48, 5.66, 10.868], [3.462, 3.5, 6.41], [7.404, 2.807, 6.347], [4.726, 8.61, 7.411], [8.807, 0.345, 8.858], [3.287, 2.171, 5.503], [7.411, 6.397, 11.754], [3.953, 1.818, 8.558], [9.401, 0.759, 12.758], [2.821, 0.724, 6.05], [1.111, 5.171, 13.239], [9.991, 2.781, 5.89], [5.286, 2.129, 11.978], [9.069, 2.975, 8.36], [4.787, 7.133, 13.696], [6.768, 6.92, 7.611], [9.789, 1.638, 8.917], [0.836, 6.633, 6.87], [9.862, 0.158, 14.207], [7.237, 9.408, 7.365], [4.658, 10.159, 11.191], [10.186, 1.939, 10.446], [9.995, 3.251, 12.756], [3.229, 7.18, 5.797], [1.272, 0.677, 5.536], [6.934, 1.896, 13.999], [6.207, 6.438, 14.093], [6.041, 8.492, 9.678], [1.09, 5.553, 21.264], [6.518, 6.974, 19.989], [8.988, 1.876, 21.788], [10.087, 5.342, 25.503], [2.03, 5.348, 25.542], [7.598, 3.6, 23.734], [2.511, 8.899, 20.086], [0.882, 0.092, 25.123], [8.126, 8.632, 18.247], [10.124, 3.592, 23.546], [2.031, 8.841, 25.543], [8.986, 5.362, 21.894], [4.831, 5.354, 25.484], [10.399, 0.078, 21.361], [3.462, 8.847, 24.008], [2.467, 1.728, 20.198], [8.768, 10.418, 17.397], [3.71, 8.842, 21.829], [4.833, 1.853, 25.486], [1.066, 8.842, 21.672], [10.124, 7.094, 23.546], [4.872, 7.099, 23.526], [8.993, 6.882, 19.891], [1.318, 0.088, 19.867], [8.715, 5.35, 24.03], [9.969, 8.982, 16.73], [8.714, 1.85, 24.03], [0.882, 7.094, 25.125], [7.6, 7.102, 23.735], [6.122, 0.102, 25.118], [4.831, 8.851, 25.482], [7.643, 8.818, 20.198], [0.883, 3.593, 25.125], [2.344, 0.094, 23.725], [4.871, 3.597, 23.53], [8.028, 3.9, 15.924], [7.488, 5.023, 18.304], [3.776, 5.239, 21.901], [6.124, 3.601, 25.118], [6.26, 1.796, 21.658], [8.708, 0.426, 15.317], [7.271, 5.352, 25.547], [3.729, 1.901, 21.837], [2.346, 3.597, 23.728], [10.087, 8.85, 25.502], [7.768, 1.834, 20.134], [0.977, 1.806, 21.655], [2.033, 1.843, 25.542], [6.302, 5.335, 21.772], [6.124, 7.101, 25.115], [9.139, 3.834, 19.909], [9.099, 0.095, 19.755], [9.909, 7.489, 17.965], [5.024, 7.054, 21.453], [0.16, 0.768, 17.429], [3.463, 1.846, 24.011], [7.274, 1.853, 25.552], [7.596, 0.103, 23.736], [5.168, 3.555, 21.489], [7.271, 8.853, 25.548], [3.462, 5.349, 24.01], [5.161, 0.079, 21.401], [2.343, 7.097, 23.723], [8.714, 8.852, 24.029], [8.979, 8.84, 21.791], [2.298, 5.472, 18.42], [3.799, 0.093, 19.923], [4.87, 0.1, 23.529], [10.091, 1.844, 25.499], [10.122, 0.09, 23.543], [10.408, 7.201, 21.355], [10.417, 3.636, 21.423], [2.4, 2.109, 18.133], [6.181, 8.809, 21.65], [6.663, 3.616, 20.084], [8.723, 4.034, 17.435], [1.615, 7.535, 12.309], [7.65, 5.33, 20.328], [2.752, 0.625, 14.332], [2.577, 2.221, 15.41], [3.002, 8.558, 16.322], [0.223, 8.735, 11.958], [6.496, 0.337, 14.929], [8.32, 2.167, 18.066], [6.822, 9.446, 14.049], [0.186, 3.294, 16.82], [10.124, 9.128, 13.737], [9.28, 8.028, 10.895], [3.895, 3.743, 19.848], [1.442, 3.556, 20.065], [0.74, 0.89, 14.715], [1.607, 7.596, 16.235], [4.66, 0.545, 14.632], [2.653, 10.344, 16.32], [6.626, 0.091, 19.872], [3.412, 6.936, 20.169], [3.406, 8.471, 18.025], [1.294, 1.941, 16.774], [6.69, 0.065, 16.674], [2.626, 5.107, 20.019], [4.318, 7.926, 15.08], [0.979, 10.075, 11.166], [2.438, 9.466, 14.016]]}, "structure_after_r2SCAN": {"cell_angstrom": [10.5, 10.5, 31.0], "elements": "Si O O O O O Si O O O O O Si Si O Si O O O Si O O O Si O Si Si Si O O Si Si O Si Si Si O O O Si Si O Si O O Si O O O O O Si O Si O O O O Si O Si O Si O O O O O O O O O O O O O O O Hf Hf O O O O O Hf Hf Hf Hf O O O O O O O Hf O Hf Hf O Hf O Hf Hf O O O O O Hf O O O O O O Hf O O O Hf O O Hf Hf O Hf O O Hf O Hf Hf O Hf O O O O O O Hf Hf O O O Mo O Ta Mo O Mo Ta Mo O O O O O O O O O O O O O O Mo O Mo O O O", "tags": "1101111100111111100001001000011101100010000010000010101010100010111001111112221212212121112122112122222122211121121221121211111222122122111222111111111111111111111111111111111", "positions_angstrom": [[9.562, 2.161, 11.79], [10.117, 5.214, 17.114], [5.498, 1.942, 8.017], [5.198, 7.907, 12.283], [7.967, 2.285, 11.488], [3.66, 7.892, 10.105], [2.598, 6.761, 9.673], [1.135, 7.409, 19.193], [8.62, 5.064, 6.917], [3.021, 6.167, 8.223], [3.11, 0.983, 12.576], [6.78, 4.001, 13.068], [4.96, 8.536, 10.806], [6.816, 2.478, 12.601], [3.712, 6.037, 13.24], [7.39, 5.481, 13.18], [8.41, 5.899, 9.334], [2.45, 4.68, 6.014], [6.457, 4.384, 8.246], [3.416, 8.642, 6.478], [3.221, 0.674, 7.657], [10.032, 5.937, 11.418], [1.993, 8.897, 7.274], [6.089, 3.212, 7.194], [8.931, 5.487, 13.727], [8.752, 9.887, 7.539], [2.376, 6.126, 6.708], [6.188, 8.374, 8.029], [5.011, 3.895, 6.191], [3.665, 1.705, 10.105], [2.337, 6.127, 12.395], [4.272, 1.068, 11.434], [9.232, 0.253, 6.24], [8.662, 6.574, 10.75], [10.196, 5.048, 12.788], [0.744, 7.982, 7.8], [3.233, 3.182, 8.009], [9.786, 8.64, 7.712], [1.12, 7.51, 9.376], [7.53, 5.58, 8.033], [8.826, 3.444, 6.818], [0.48, 1.343, 7.857], [0.002, 1.269, 6.297], [3.533, 9.895, 5.448], [2.534, 5.616, 10.833], [3.462, 3.5, 6.41], [7.404, 2.807, 6.347], [4.726, 8.61, 7.411], [8.807, 0.345, 8.858], [3.287, 2.171, 5.503], [7.429, 6.165, 11.707], [3.953, 1.818, 8.558], [9.753, 0.961, 12.804], [2.821, 0.724, 6.05], [1.21, 5.338, 13.264], [9.991, 2.781, 5.89], [5.401, 2.052, 11.987], [9.069, 2.975, 8.36], [4.941, 7.027, 13.629], [6.768, 6.92, 7.611], [9.789, 1.638, 8.917], [0.836, 6.633, 6.87], [10.146, 0.004, 14.034], [7.237, 9.408, 7.365], [4.824, 10.114, 11.092], [10.31, 1.978, 10.387], [10.106, 3.484, 12.51], [3.229, 7.18, 5.797], [1.272, 0.677, 5.536], [7.118, 1.563, 13.907], [6.312, 6.288, 14.05], [6.127, 8.409, 9.668], [1.442, 5.15, 21.049], [6.859, 6.558, 19.758], [9.33, 1.469, 21.562], [10.437, 4.921, 25.283], [2.38, 4.926, 25.322], [7.948, 3.178, 23.514], [2.843, 8.492, 19.918], [1.232, -0.329, 24.903], [8.503, 8.212, 18.037], [10.475, 3.17, 23.326], [2.381, 8.42, 25.323], [9.333, 4.944, 21.669], [5.182, 4.932, 25.264], [10.734, -0.342, 21.154], [3.813, 8.425, 23.788], [2.797, 1.311, 20.026], [9.098, 10.009, 17.219], [4.065, 8.418, 21.625], [5.183, 1.432, 25.266], [1.399, 8.414, 21.486], [10.474, 6.672, 23.326], [5.223, 6.677, 23.306], [9.35, 6.442, 19.644], [1.652, -0.33, 19.678], [9.065, 4.928, 23.81], [10.28, 8.635, 16.467], [9.065, 1.428, 23.81], [1.233, 6.673, 24.905], [7.95, 6.68, 23.515], [6.473, -0.32, 24.898], [5.182, 8.43, 25.262], [7.983, 8.39, 19.973], [1.234, 3.172, 24.905], [2.694, -0.328, 23.505], [5.222, 3.176, 23.31], [8.454, 3.478, 15.686], [7.824, 4.596, 18.084], [4.128, 4.822, 21.683], [6.475, 3.179, 24.898], [6.61, 1.377, 21.438], [8.97, 0.116, 15.16], [7.622, 4.93, 25.327], [4.086, 1.498, 21.628], [2.697, 3.176, 23.508], [10.438, 8.428, 25.282], [8.103, 1.413, 19.918], [1.313, 1.378, 21.471], [2.384, 1.422, 25.322], [6.662, 4.924, 21.547], [6.475, 6.68, 24.895], [9.504, 3.432, 19.677], [9.428, -0.314, 19.545], [10.304, 7.1, 17.7], [5.382, 6.635, 21.233], [0.463, 0.404, 17.344], [3.814, 1.425, 23.791], [7.625, 1.432, 25.332], [7.946, -0.318, 23.516], [5.52, 3.143, 21.267], [7.622, 8.431, 25.328], [3.813, 4.927, 23.79], [5.512, -0.339, 21.185], [2.694, 6.675, 23.503], [9.064, 8.431, 23.809], [9.316, 8.411, 21.563], [2.625, 5.041, 18.212], [4.13, -0.32, 19.741], [5.221, -0.322, 23.309], [10.442, 1.422, 25.279], [10.473, -0.332, 23.323], [10.743, 6.778, 21.13], [10.761, 3.222, 21.206], [2.752, 1.716, 17.982], [6.53, 8.386, 21.431], [7.014, 3.194, 19.868], [9.081, 3.629, 17.225], [1.829, 7.63, 12.126], [8.008, 4.916, 20.095], [3.076, 0.299, 14.284], [2.939, 1.88, 15.3], [3.205, 8.277, 16.242], [0.27, 8.569, 11.528], [6.821, -0.044, 14.803], [8.646, 1.781, 17.857], [7.142, 9.094, 13.88], [0.532, 2.909, 16.709], [10.262, 9.057, 13.308], [9.04, 8.14, 10.704], [4.255, 3.357, 19.628], [1.8, 3.14, 19.896], [1.044, 0.579, 14.665], [1.85, 7.237, 16.243], [4.932, 0.151, 14.528], [2.858, 10.069, 16.3], [6.957, -0.333, 19.647], [3.76, 6.516, 19.958], [3.73, 8.152, 17.899], [1.613, 1.537, 16.661], [6.987, -0.372, 16.528], [2.978, 4.704, 19.813], [4.569, 7.741, 15.07], [0.866, 10.0, 10.782], [2.706, 9.119, 14.064]]}, "run_times": ["melt and quench of 2 cells with the learned potential PET-MAD, 64 runs (175 atoms): 2,414 to 6,155 s each on 4 vCPUs (AMD EPYC, Intel Xeon).", "r²SCAN relaxation, 128 runs (175 atoms): 132 to 1,248 s each on 16 vCPUs (AMD EPYC, Intel Xeon).", "HSE06 single point, 4 runs (175 atoms): 655 to 1,782 s each on 16 vCPUs (AMD EPYC, Intel Xeon)."]}